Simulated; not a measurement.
{"formula": "LiSrBS3", "space_group": "Pnma", "property": "band gap under pressure", "method": {"name": "r²SCAN, from cells of slightly less and more volume with the shape and atoms relaxed, at 0 K", "program": "dft", "known_error": "In our tests of r²SCAN on nine mostly stiff crystals without moments, the gap's dE/d ln V was on average 1.0 eV from the measured one and its dE/dP 7 meV per GPa, though a soft crystal's error per GPa can be many times that."}, "notes": ["The remaining notes are on the crystal's structure and ground state.", "The gap in r²SCAN is typically 20 to 30% too narrow, by our tests."], "caution": "Some of these results are doubtful; see the notes after them.", "values": {"gap_slope_with_pressure_meV_per_GPa": -20.9, "gap_slope_with_log_volume_eV": 0.79, "least_direct_gap_slope_with_log_volume_eV": 0.59, "hydrostatic_bulk_modulus_GPa": 37.9}, "structure": {"cell": {"a": 7.554, "b": 9.118, "c": 7.071}, "sites": [["Li", "4a", 0, 0, 0], ["Sr", "4c", 0.1422, 0.25, 0.4725], ["B", "4c", 0.2135, 0.25, 0.0385], ["S", "4c", 0.023, 0.25, 0.878], ["S", "8d", 0.1969, 0.5793, 0.6321]], "relaxed_in": "r²SCAN", "starting_structure": "a measured one from the Crystallography Open Database"}, "ground_state": {"method": "r²SCAN", "program": "dft", "energy_above_hull_meV_per_atom": 0, "band_gap_eV": 2.76, "magnetic_order": "none"}, "notes_on_the_results": {"notes": ["With 2% less and more volume (steps of 0.02 in ln V), and the shape and atoms relaxed, the pressure changes by +0.79 and −0.72 GPa, which is a bulk modulus of 37.9 GPa. Each 1% of volume changes a by 0.27%, b by 0.36% and c by 0.37%.", "The r²SCAN gap changes by −17 meV when squeezed and by +15 meV when stretched, so dE/d ln V is 0.79 eV and dE/dP is −20.9 meV per GPa.", "The least direct gap changes by −13 meV when squeezed and by +10 meV when stretched, so its dE/d ln V is 0.59 eV and its dE/dP is −15.5 meV per GPa.", "A slope of under 1 eV in the volume is within the method's error, so even its sign is unsure."]}, "run_times": {"this_property": ["r²SCAN relaxation in a fixed cell, 6 runs (24 atoms, 72 k-points): from 16 s (3 steps) to 32 s (5 steps) on 16 vCPUs (AMD EPYC), summing to 2.3 min.", "r²SCAN single point with band energies, 3 runs (24 atoms, 24 k-points): from 10 s (bands at 30 k-points) to 16 s (bands at 48 k-points) on 16 vCPUs (AMD EPYC), summing to 36 s.", "Together these used 46 vCPU-minutes."]}}